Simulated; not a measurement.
{"formula": "Ba5Sb9", "space_group": "Fdd2", "property": "band gap", "method": {"name": "HSE06, without phonons or spin–orbit coupling, but for the values that name the coupling", "program": "dft", "known_error": "In our tests HSE06 closed several narrow gaps, of up to 0.3 eV, and an optical one of 0.75 eV. A zero can also be false where the real crystal has a lower symmetry."}, "structure": {"cell": {"a": 17.727, "b": 20.934, "c": 11.362}, "sites": [["Ba", "8a", 0, 0, 0], ["Ba", "16b", 0.0151, 0.1066, 0.3686], ["Ba", "16b", 0.0244, 0.1941, 0.7832], ["Sb", "8a", 0, 0, 0.5963], ["Sb", "16b", 0.043, 0.3379, 0.6045], ["Sb", "16b", 0.1121, 0.2352, 0.4877], ["Sb", "16b", 0.1182, 0.0438, 0.7404], ["Sb", "16b", 0.1131, 0.1672, 0.0677]], "relaxed_in": "r²SCAN+rVV10", "starting_structure": "a guess, made by putting other elements into another crystal's structure, and relaxing or resizing it with learned potentials"}, "values": {"band_gap_eV": 0.0, "band_gap_with_spin_orbit_eV": 0.0}, "ground_state": {"method": "r²SCAN+rVV10", "program": "dft", "energy_above_hull_meV_per_atom": 76, "band_gap_eV": 0.0, "band_gap_with_spin_orbit_eV": 0.0, "magnetic_order": "none"}, "notes_on_the_results": {"notes": ["When HSE06 is made self-consistent with spin–orbit coupling, there is still no gap."]}, "run_times": {"this_property": ["HSE06 single point with band energies (28 atoms, 9 k-points, bands at 6 k-points): 2.1 min on 32 vCPUs (Intel Xeon).", "r²SCAN+SOC single point with band energies (28 atoms, 32 k-points, with a search for the band edges over many further k-points): 3.7 min on 16 vCPUs (Intel Xeon).", "HSE06+SOC single point with band energies (28 atoms, 9 k-points, bands at 2 k-points): 7.4 min on 32 vCPUs (AMD EPYC).", "r²SCAN single point (28 atoms, 16 k-points): 26 s on 4 vCPUs (Intel Xeon).", "r²SCAN single point (28 atoms, 96 k-points): 37 s on 16 vCPUs (Intel Xeon).", "r²SCAN single point with band energies (28 atoms, 45 k-points, bands at 52 k-points): 63 s on 16 vCPUs (Intel Xeon).", "Together these used 6.5 vCPU-hours."]}}